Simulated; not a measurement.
{"formula": "Mo3CrB4", "space_group": "Imm2", "property": "magnetic moments under pressure", "method": {"name": "r²SCAN, from cells of slightly less and more volume with the shape and atoms relaxed, at 0 K", "program": "dft", "known_error": "In our tests of r²SCAN on three strongly magnetic metals, the net moment's fall with pressure was within 12% of the measured one in two of them, but three times too small in YFe₂, and in 29 crystals whose d ln m/d ln V was 1 or more, another meta-GGA found no magnetic order in half, and typically differed by a factor of two in the rest."}, "notes": ["The remaining notes are on the crystal's structure and ground state.", "r²SCAN puts the magnetic metals Cr, Fe and Co too low in energy beside many of their compounds, so one that has been made can seem unstable, most of all where that element is among its competing phases.", "r²SCAN can give a metal moments that are too large, or that the real one lacks, and can choose the wrong order."], "structure": {"cell": {"a": 3.08, "b": 3.09, "c": 16.667}, "sites": [["Mo", "2a", 0, 0, 0], ["Mo", "2a", 0, 0, 0.3934], ["Mo", "2b", 0, 0.5, 0.6476], ["Cr", "2b", 0, 0.5, 0.2536], ["B", "2a", 0, 0, 0.5445], ["B", "2a", 0, 0, 0.8489], ["B", "2b", 0, 0.5, 0.1072], ["B", "2b", 0, 0.5, 0.7883]], "relaxed_in": "r²SCAN", "starting_structure": "a calculated one from the Open Quantum Materials Database"}, "values": {"log_moment_slope_with_log_volume": 3.93, "hydrostatic_bulk_modulus_GPa": 292}, "ground_state": {"method": "r²SCAN", "program": "dft", "energy_above_hull_meV_per_atom": 12, "magnetic_order": "antiferromagnetic"}, "notes_on_the_results": {"notes": ["With 2% less and more volume (steps of 0.02 in ln V), and the shape and atoms relaxed, in the same magnetic order, the pressure changes by +6.09 and −5.60 GPa, which is a bulk modulus of 292 GPa. Each 1% of volume changes a by 0.35%, b by 0.33% and c by 0.32%.", "The integral of the spin density's size, which is 0.27 μB per atom, changes by −8.16% when squeezed and by +7.57% when stretched, so d ln m/d ln V is 3.93."]}, "run_times": {"this_property": ["r²SCAN relaxation in a fixed cell, 7 runs (16 atoms, 540 k-points, spin-polarised): from 80 s (3 steps) to 2.4 min (4 steps) on 16 vCPUs (Intel Xeon), summing to 13 min."]}}